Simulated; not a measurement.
{"formula": "Ca3La4O9", "space_group": "R3", "property": "large polarons", "method": {"name": "r²SCAN, by Fröhlich's model and Feynman's solution of it, from the band masses, the Born charges and the vibrations at Γ", "program": "dft", "known_error": "In our tests on six simple semiconductors and halides, the electrons' coupling lay within 20% of the value that follows from measurements in five (listed by Devreese, arXiv:cond-mat/0004497) and was half of it in CuCl (whose measured phonon we took from memory), and holes, edges of d or f bands and compounds of Pb, Bi or Po weren't tested."}, "notes": ["Masses are in electron masses, at the polar phonons' energy from each band edge, and α is the Fröhlich coupling. The model leaves out short-range forces, which can trap a carrier whatever its α.", "Here k is in the reciprocal vectors of the cell that is given.", "The remaining notes are on the crystal's structure and ground state.", "The gap in r²SCAN is typically 20 to 30% too narrow, by our tests."], "caution": "Some of these results are doubtful; see the notes after them.", "values": {"electron_frohlich_coupling": null, "electron_polaron_binding_meV": null, "electron_polaron_mass_m_e": null, "hole_frohlich_coupling": null, "hole_polaron_binding_meV": null, "hole_polaron_mass_m_e": null, "mean_longitudinal_polar_phonon_meV": null}, "structure": {"cell": {"a": 6.029, "c": 26.612}, "sites": [["Ca", "3a", 0, 0, 0], ["Ca", "3a", 0, 0, 0.1808], ["Ca", "3a", 0, 0, 0.5635], ["La", "3a", 0, 0, 0.3064], ["La", "3a", 0, 0, 0.4365], ["La", "3a", 0, 0, 0.7376], ["La", "3a", 0, 0, 0.8722], ["O", "9b", 0.0229, 0.6668, 0.036], ["O", "9b", 0.0269, 0.3381, 0.9225], ["O", "9b", 0.0233, 0.6948, 0.4857]], "relaxed_in": "r²SCAN", "starting_structure": "a guess, made by putting other elements into a known structure and scaling its cell"}, "ground_state": {"method": "r²SCAN", "program": "dft", "energy_above_hull_meV_per_atom": 186, "magnetic_order": "none"}, "notes_on_the_results": {"notes": ["A vibration at Γ is imaginary, at 83i cm⁻¹, so the crystal would distort. That vibration's kinetic energy is 81% O and 13% Ca.", "ε∞ is 3.82. What follows is for the undistorted crystal, and leaves out any vibration that stays imaginary with the long wave's own field. By the others, 1/ε∞ − 1/ε₀, as a mean over directions, is 0.232. The longitudinal polar modes that screen most lie between 15 and 73 meV. One mean stands for them only roughly. Of all this, only ε∞ counts as a value.", "Electrons, at Γ: the conductivity mass is 0.70, and α uses ⟨√m⟩² = 0.70. Summed over the polar modes, α is 3.48, and with a mean phonon of 48 meV the length √(ħ/2mω) is 10.6 Å. The polaron is bound by 175 meV, and its mass is 1.5. None of these numbers for the electrons counts as a value, since the crystal would distort.", "Holes, at Γ: the conductivity mass is 2.6, and α uses ⟨√m⟩² = 3.4. Summed over the polar modes, α is 7.62, and with a mean phonon of 48 meV the length √(ħ/2mω) is 4.8 Å. The polaron is bound by 438 meV, and its mass is 58. By direction and band, the masses run from about 2.5 to 15 or more, so one mass stands for them only roughly. The polaron's binding and mass are unsure, since so strongly coupled a carrier may well trap itself and hop, which a large polaron's model doesn't describe. None of these numbers for the holes counts as a value, since the crystal would distort, and since their band is so far from a parabola that the fitted conductivity mass may be far too light, and since in r²SCAN another valley at a point near k = (0, 0.5, 1), or a flat stretch of the band, lies within 0.05 eV of their edge, and the model leaves that out.", "The remaining notes are on the crystal's structure and ground state.", "The crystal's relaxation moved far from the starting structure."]}, "run_times": {"this_property": ["r²SCAN DFPT Γ-point phonons, permittivity and Born charges with their ground state (16 atoms, 32 k-points, further k-points of its own for the field's response): 35 s on 16 vCPUs (AMD EPYC).", "r²SCAN single point with band energies (16 atoms, 32 k-points, bands at 77 k-points): 17 s on 16 vCPUs (AMD EPYC).", "r²SCAN single point with band energies, 3 runs (16 atoms, 32 k-points, bands at 22 k-points): 18 to 19 s each on 4 vCPUs (AMD EPYC), summing to 55 s.", "Together these used 18 vCPU-minutes."]}}